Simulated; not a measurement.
{"film": "amorphous La₂Hf₂O₇", "guest": "Bi", "charge": "+3", "method": "Plane-wave PAW DFT in our DFT code, at Γ, in fixed periodic cells with one added atom of the guest. Many starts were proposed by a learned potential, and r²SCAN found every structure here, with a cutoff of 330 eV, coarse grids and a held total spin. Energies are single points at those structures, with a free spin and the program's search for lower electronic states, in r²SCAN, r²SCAN+rVV10 and PBEsol at 570 eV, and in HSE06 and DD-PBE0 at 510 eV. (The cutoffs are smooth, and the program's warnings quote their upper ends, 10% higher.) Another method may prefer another site, spin or path than r²SCAN's. DD-PBE0 is PBE0 with 1/ε∞ of exact exchange, here 0.24. A full shell with a wide gap was tested for a magnetic state only in r²SCAN. There is no spin–orbit coupling, and no thermal or zero-point term. A cell's highest filled and lowest empty Kohn–Sham levels are given where they lie at the guest, shifted for its images, which can put them outside the gap.", "cells": "The film is modelled by 6 periodic cells, with no surface, which were chosen from 8 for a low energy and a wide gap. First the learned potential PET-MAD-S 1.6 quenched them from the melt at a median rate of about 80 K/ps, with springs to keep hot anions from pairing. r²SCAN, in an earlier build of our DFT code, then aged each by keeping whichever of over 100 local disturbances lowered it, and r²SCAN+rVV10 relaxed it to zero stress. This record uses 2 of them.", "check_against_measurements": "This film and charge haven't been checked. In the method's main check, which it missed, singly charged ions' barriers in SiO₂ and As₂Se₃ were about a quarter too low. Six looser comparisons were from 56% too low to 31% too high, and four disputed or doubtful measurements were missed by factors of 2 to 9.", "known_errors": "Cells' barriers scatter by a median 21% of their mean. A missed chain leaves a barrier too high, and a missed site too low. Searched twice as hard from another seed, 11 barriers under 2.8 eV moved by a mean of 7% (37% at worst). Higher ones are usually too high: 11 moved by a mean of 12% (39% at worst), mostly downwards. The RPA, at r²SCAN's structures, differed from 113 full shells' barriers by a mean of 4%, and VASP's r²SCAN from 14 barriers by 1%. In cells four times as large, 9 barriers at charge +1 moved by a mean of 1.4%, and 3 other saddles weren't found again. Real films have rarer and deeper traps, and other defects, than a few small cells do.", "film_alone": {"atoms_in_a_cell": {"Hf": 20, "La": 20, "O": 70}, "density_g_per_cm3": 7.73, "r²SCAN_permittivity_at_Γ_as_a_median_of_three_cells": {"static": 21.91, "optical": 4.13}, "gap_at_Γ_eV": {"r²SCAN": 4.1, "r²SCAN+rVV10": 4.03, "PBEsol": 3.6, "HSE06": 5.19, "DD-PBE0": 5.84}}, "definitions": "A cell's barrier is the highest top on the lowest chain of hops found that takes the guest from its lowest site to a site at least 10 Å away, and counts from the lowest site. The search, in r²SCAN, pulled the guest from the low sites in many directions, ran elastic bands between some of them, converged the saddles that mattered, and relaxed to both sides of each. The other methods were run only at the first site and r²SCAN's one or two highest tops, so they can miss their own highest. It's that atom's own barrier, with no field and no other defect. The charge is the whole cell's, and the barrier has no correction for its images. The film's strain energy is that of its atoms as they stand, with the guest taken away, over the untouched film. Its lasting change compares the last site with the first, each emptied and relaxed. Two of the film's atoms count as bonded up to 0.33 Å over their covalent radii's sum, unless both are Si, Ge, B or P and they share two or more N, O or C neighbours. A bond is listed as broken or made only if their distance also changes by over 0.5 Å, and a metal's contacts with metals, Si or Ge aren't listed.", "this_charge's_mean_energy_over_the_stablest_at_mid-gap_eV": {"r²SCAN": 0.0, "HSE06": 0.0}, "mean_barrier_eV": {"r²SCAN": 3.48, "r²SCAN+rVV10": 3.47, "PBEsol": 3.2, "HSE06": 3.56, "DD-PBE0": 3.56}, "methods_spread_percent_of_r²SCAN's": 10, "methods_agree_on_the_cells'_order": true, "rates": {"about": "log₁₀ of the rate a second of such a move, from each method's mean barrier, with an assumed prefactor of 10¹³ a second, no field, and the film and the charge unchanged. An error of 0.2 eV is 1.5 powers of ten at 400 °C.", "100 °C": {"r²SCAN": -34.0, "r²SCAN+rVV10": -33.9, "PBEsol": -30.2, "HSE06": -35.1, "DD-PBE0": -35.1, "r²SCAN's_slowest_and_fastest_cells": [-40.6, -27.4]}, "400 °C": {"r²SCAN": -13.1, "r²SCAN+rVV10": -13.0, "PBEsol": -11.0, "HSE06": -13.7, "DD-PBE0": -13.7, "r²SCAN's_slowest_and_fastest_cells": [-16.7, -9.4]}}, "by_cell": {"cell 1": {"search": "6 paths that a learned potential proposed, 334 pulls and 10 bands met 147 sites and 47 converged saddles, in 14,703 force calls, of which the last 4,721 gained little or nothing.", "barrier_eV": {"r²SCAN": 2.99, "r²SCAN+rVV10": 2.97, "PBEsol": 2.8, "HSE06": 3.2, "DD-PBE0": 3.18}, "r²SCAN": {"lowest_site": {"film's_bonds_changed": {"broken": {"Hf–O": 1, "La–O": 8}, "made": {"Hf–O": 1, "La–O": 5}}, "neighbours_Å": "O 2.11, O 2.16, O 2.26, O 2.36, O 2.71, La 3.45", "guest's_Bader_charge_e": 1.82, "cell's_moment_μB": 0, "lowest_empty_level": {"over_the_film's_valence_edge_eV": 3.64, "share_on_the_guest": 0.28}, "film's_strain_energy_eV": 5.0, "atoms_within_3.6_Å_of_the_guest_xyz": "O 0.56 1.83 -0.88; O -1.53 1.15 0.99; O -1.71 0.12 -1.47; O 1.14 0.54 1.99; O -1.88 -1.80 0.75; O 2.78 0.09 -0.35; Hf -3.04 -0.29 -0.02; La 0.84 2.92 1.48; Hf 2.95 -0.34 1.65; La 0.73 -3.18 -1.13; Hf 2.60 1.82 -1.50"}, "highest_top": {"distance_from_the_lowest_site_Å": 9.6, "film's_bonds_changed_since_then": {"broken": {"Hf–O": 1, "La–O": 10}, "made": {"Hf–O": 1, "La–O": 16}}, "neighbours_Å": "O 2.12, O 2.18, O 2.23, La 3.37", "guest's_Bader_charge_e": 1.83, "cell's_moment_μB": 0, "lowest_empty_level": {"over_the_film's_valence_edge_eV": 2.65, "share_on_the_guest": 0.39}, "film's_strain_energy_eV": 7.85, "atoms_within_3.6_Å_of_the_guest_xyz": "O 1.25 0.15 1.71; O 0.72 -0.06 -2.06; O -1.53 1.30 -0.96; O 2.20 -1.66 -0.18; O 0.79 2.65 0.03; O -2.89 0.39 1.39; Hf 2.72 -0.22 -1.74; La -2.40 -2.34 0.26; O 3.41 0.65 0.01; O -0.85 -2.86 1.83; Hf 3.14 -0.75 1.50"}, "hops": [{"top_eV": 2.38, "neighbours_at_the_top_Å": "O 2.10, O 2.20, O 2.29, O 2.37", "next_site_eV": 1.93, "neighbours_there_Å": "O 2.04, O 2.19, O 2.25, O 2.25, La 3.20", "guest_moves_Å": 2.1, "film's_largest_move_Å": 2.7, "lesser_sites_passed": 1}, {"top_eV": 2.38, "neighbours_at_the_top_Å": "O 2.04, O 2.27, O 2.29, O 2.55, La 3.11", "next_site_eV": 1.24, "neighbours_there_Å": "O 2.09, O 2.11, O 2.16, O 2.62, O 2.65", "guest_moves_Å": 2.5, "film's_largest_move_Å": 2.1, "lesser_sites_passed": 2}, {"top_eV": 2.35, "neighbours_at_the_top_Å": "O 2.05, O 2.10, O 2.14, La 3.09", "next_site_eV": 1.71, "neighbours_there_Å": "O 2.11, O 2.12, O 2.14, O 2.27, La 3.12", "guest_moves_Å": 1.9, "film's_largest_move_Å": 1.1}, {"top_eV": 2.46, "neighbours_at_the_top_Å": "O 2.13, O 2.15, O 2.15, O 2.49", "next_site_eV": 1.62, "neighbours_there_Å": "O 2.11, O 2.15, O 2.25, O 2.32, O 2.47, La 3.07", "guest_moves_Å": 1.5, "film's_largest_move_Å": 1.1}, {"top_eV": 2.16, "neighbours_at_the_top_Å": "O 2.06, O 2.12, O 2.45, La 3.04", "next_site_eV": 1.0, "neighbours_there_Å": "O 2.07, O 2.15, O 2.18, O 2.64", "guest_moves_Å": 2.1, "film's_largest_move_Å": 1.2, "lesser_sites_passed": 2}, {"top_eV": 2.99, "neighbours_at_the_top_Å": "O 2.12, O 2.18, O 2.23, La 3.37", "next_site_eV": 2.44, "neighbours_there_Å": "O 2.09, O 2.21, O 2.33, O 2.36, La 3.17", "guest_moves_Å": 2.6, "film's_largest_move_Å": 2.4, "lesser_sites_passed": 3}], "film's_bonds_changed_at_the_end": {"broken": {"Hf–O": 1, "La–O": 9}, "made": {"Hf–O": 1, "La–O": 15}}, "lasting_change_in_the_film_eV": -0.07}}, "cell 2": {"search": "4 paths that a learned potential proposed, 253 pulls and 14 bands met 149 sites and 36 converged saddles, in 13,825 force calls, of which the last 4,999 gained little or nothing.", "barrier_eV": {"r²SCAN": 3.97, "r²SCAN+rVV10": 3.97, "PBEsol": 3.6, "HSE06": 3.93, "DD-PBE0": 3.94}, "r²SCAN": {"lowest_site": {"film's_bonds_changed": {"broken": {"Hf–O": 4, "La–O": 15}, "made": {"Hf–O": 4, "La–O": 14}}, "neighbours_Å": "O 2.15, O 2.15, O 2.32, O 2.49, O 2.57", "guest's_Bader_charge_e": 1.86, "cell's_moment_μB": 0, "highest_filled_level": {"over_the_film's_valence_edge_eV": -0.37, "share_on_the_guest": 0.13}, "lowest_empty_level": {"over_the_film's_valence_edge_eV": 3.53, "share_on_the_guest": 0.27}, "film's_strain_energy_eV": 5.44, "atoms_within_3.6_Å_of_the_guest_xyz": "O -1.31 -0.90 1.44; O 0.67 1.38 1.50; O 0.99 -2.06 0.38; O -2.28 -0.08 -1.00; O 2.35 0.59 -0.87; O 0.94 -1.11 -2.79; O 0.45 2.16 -2.26; Hf 1.44 -2.57 -1.44; Hf -3.17 -0.08 0.91; Hf 1.37 0.45 3.13; O 2.73 -0.58 2.05; O -0.64 -3.00 -1.64; Hf 1.93 0.84 -2.81"}, "highest_top": {"distance_from_the_lowest_site_Å": 3.8, "film's_bonds_changed_since_then": {"broken": {"Hf–O": 4, "La–O": 7}, "made": {"Hf–O": 5, "La–O": 4}}, "neighbours_Å": "O 2.07, O 2.18, O 2.30, O 2.38, O 2.50, O 2.71", "guest's_Bader_charge_e": 1.8, "cell's_moment_μB": 0, "highest_filled_level": {"over_the_film's_valence_edge_eV": -0.34, "share_on_the_guest": 0.16}, "film's_strain_energy_eV": 7.45, "atoms_within_3.6_Å_of_the_guest_xyz": "O 0.95 -1.26 -1.35; O -0.06 1.38 -1.69; O -2.04 1.08 -0.02; O -1.15 -0.89 1.89; O 2.13 1.21 0.47; O -1.78 -1.92 -0.73; La 2.27 0.60 -1.98; Hf -2.94 -0.55 0.84; La -0.66 3.09 0.08; Hf -0.06 -3.00 -1.11; La 1.01 0.10 3.10; O -0.26 2.34 2.27; O 2.50 -1.45 1.90"}, "hops": [{"top_eV": 3.97, "neighbours_at_the_top_Å": "O 2.07, O 2.18, O 2.30, O 2.38, O 2.50, O 2.71", "next_site_eV": 2.32, "neighbours_there_Å": "O 2.12, O 2.17, O 2.20, O 2.39, O 2.48, La 3.14", "guest_moves_Å": 4.6, "film's_largest_move_Å": 2.1, "lesser_sites_passed": 7}, {"top_eV": 3.14, "top_is": "the highest point of a pull or a band, as no saddle converged", "neighbours_at_the_top_Å": "O 2.06, O 2.17, O 2.19, O 2.70, La 3.01", "next_site_eV": 1.59, "neighbours_there_Å": "O 2.18, O 2.27, O 2.28, O 2.31, O 2.34, La 3.22", "guest_moves_Å": 0.6, "film's_largest_move_Å": 0.9}, {"top_eV": 2.14, "neighbours_at_the_top_Å": "O 2.27, O 2.27, O 2.29, O 2.34, O 2.35", "next_site_eV": 0.79, "neighbours_there_Å": "O 2.12, O 2.17, O 2.17, O 2.58", "guest_moves_Å": 2.4, "film's_largest_move_Å": 2.0, "lesser_sites_passed": 4}, {"top_eV": 1.53, "neighbours_at_the_top_Å": "O 2.11, O 2.17, O 2.23, O 2.57, O 2.70, La 3.15", "next_site_eV": 0.65, "neighbours_there_Å": "O 2.11, O 2.17, O 2.25, O 2.38, La 3.11", "guest_moves_Å": 1.9, "film's_largest_move_Å": 2.2, "lesser_sites_passed": 3}, {"top_eV": 3.29, "neighbours_at_the_top_Å": "O 2.13, O 2.13, O 2.16, O 2.30, La 3.31", "next_site_eV": 2.27, "neighbours_there_Å": "O 2.05, O 2.11, O 2.13, La 3.09", "guest_moves_Å": 3.3, "film's_largest_move_Å": 2.6, "lesser_sites_passed": 4}, {"top_eV": 3.57, "neighbours_at_the_top_Å": "O 2.13, O 2.13, O 2.29, O 2.53, O 2.70, La 3.13", "next_site_eV": 2.34, "neighbours_there_Å": "O 2.13, O 2.15, O 2.24, O 2.41, O 2.73, La 3.24", "guest_moves_Å": 2.3, "film's_largest_move_Å": 1.8}], "film's_bonds_changed_at_the_end": {"broken": {"Hf–O": 4, "La–O": 12}, "made": {"Hf–O": 4, "La–O": 11}}, "lasting_change_in_the_film_eV": -1.58}}}, "run_times": ["further relaxations at one charge, in r²SCAN at the searches' cutoff, in our DFT code, 2 runs (111 atoms): 103 to 107 s each on one H100.", "a stretch of the search for hops, in r²SCAN at the searches' cutoff, in our DFT code, 5 runs (111 atoms): 455 to 1,515 s each on one H100.", "searches for saddles and their ends with a learned potential, and not DFT, 4 runs (111 atoms): 552 to 646 s each on one shared H100.", "saddles from proposed paths, in r²SCAN at the searches' cutoff, in our DFT code, 2 runs (111 atoms): 137 to 272 s each on one H100.", "single points in r²SCAN, with the search for lower states, in our DFT code, 8 runs (110 to 111 atoms): 196 to 1,394 s each on 8 vCPUs (AMD EPYC 9755).", "single points in r²SCAN, then r²SCAN+rVV10, then PBEsol, with the search for lower states, in our DFT code, 4 runs (111 atoms): 286 to 443 s each on 8 vCPUs (AMD EPYC 9755).", "single points in HSE06, then DD-PBE0, with the search for lower states, in our DFT code, 4 runs (111 atoms): 19 to 30 s each on one H100.", "relaxations of the film with the guest taken out, in r²SCAN at the searches' cutoff, in our DFT code, 2 runs (110 atoms): 731 to 906 s each on 4 vCPUs (AMD EPYC 9755).", "bands that could complete a lower chain, in r²SCAN at the searches' cutoff, in our DFT code, 2 runs (111 atoms): 37 to 64 s each on one H100."]}